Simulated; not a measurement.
{"formula": "Fe8N3", "space_group": "C2", "property": "magnetic ground state among collinear orders", "method": {"name": "r²SCAN", "program": "dft", "known_error": "On metals of V to Ni other than oxides and halides in our tests, it told rightly whether a magnet has a net moment or is an antiferromagnet in 82 of 96, made strong magnets' net moments 14% too large on average, and gave moments to 13 of 22 that have no magnetic order. Its competing phases and elements may have used any of our builds. Put on one zero, their energies agreed within 0.13 meV per atom in nine of ten, but about one magnetic run in fifty ended in another state."}, "notes": ["The moments are spins alone, and a site's is that within a sphere whose radius is about 0.4 of its atom's shortest bond.", "A label such as Fe1 counts that element's sites, in the structure's order.", "Plain r²SCAN's moments in the antiferromagnetic metals that we tested were about right where the measured ones are large, but 1 to 2 μB too high where those are about 2 μB or less. Plain r²SCAN also gives moments, small or large, to many metals that have no magnetic order."], "caution": "Some of these results are doubtful; see the notes after them.", "structure": {"cell": {"a": 8.722, "b": 16.467, "c": 4.763, "beta": 90.63}, "sites": [["Fe", "4c", 0.1269, 0, 0.1767], ["Fe", "4c", 0.1249, 0.0955, 0.6556], ["Fe", "4c", 0.1261, 0.1679, 0.1715], ["Fe", "4c", 0.1276, 0.2505, 0.6644], ["Fe", "4c", 0.114, 0.3312, 0.1629], ["Fe", "4c", 0.1296, 0.4168, 0.6522], ["Fe", "4c", 0.1338, 0.5876, 0.6778], ["Fe", "4c", 0.119, 0.9142, 0.6555], ["Fe", "4c", 0.13, 0.4858, 0.1386], ["Fe", "4c", 0.1325, 0.6687, 0.1745], ["Fe", "4c", 0.1294, 0.763, 0.6425], ["Fe", "4c", 0.1363, 0.8397, 0.1537], ["N", "2a", 0, 0.0842, 0], ["N", "2a", 0, 0.5774, 0], ["N", "2a", 0, 0.9193, 0], ["N", "2b", 0, 0.3323, 0.5], ["N", "2b", 0, 0.6701, 0.5], ["N", "4c", 0.2489, 0.2523, 1.0055], ["N", "4c", 0.2529, 0.006, 0.5119]], "relaxed_in": "r²SCAN", "starting_structure": "a calculated one from the Materials Project"}, "values": {"magnetic_order": "antiferromagnetic", "kind_of_order_is_decided_in_this_method": false, "net_moment_μB_per_formula_unit": 0.0, "site_moments_μB": {"Fe1": [2.43, -2.43], "Fe2": [2.68, -2.68], "Fe3": [2.54, -2.54], "Fe4": [2.35, -2.35], "Fe5": [2.36, -2.36], "Fe6": [2.5, -2.5], "Fe7": [2.57, -2.57], "Fe8": [2.64, -2.64], "Fe9": [2.74, -2.74], "Fe10": [2.65, -2.65], "Fe11": [2.76, -2.76], "Fe12": [2.52, -2.52], "N2": [0.06, -0.06], "N3": [0.04, -0.04], "N4": [0.06, -0.06], "N5": [0.15, -0.15]}, "list_of_orders": [{"order": "parallel spins", "energy_meV_per_magnetic_atom": 0}, {"order": "the ground state's order (spins opposed in all of the Fe1–Fe7 pairs at 2.50 Å, none of the Fe2–Fe4 pairs at 2.51 Å, none of the Fe11–Fe4 pairs at 2.60 Å, none of the Fe1–Fe6 pairs at 2.61 Å, all of the Fe7–Fe8 pairs at 3.91 Å, all of the Fe1–Fe3 pairs at 3.92 Å and all of the Fe2–Fe6 pairs at 3.95 Å)", "energy_meV_per_magnetic_atom": 8.9}, {"order": "spins opposed in all of the Fe1–Fe7 pairs at 2.50 Å, none of the Fe2–Fe4 pairs at 2.51 Å, none of the Fe11–Fe4 pairs at 2.60 Å, all of the Fe1–Fe6 pairs at 2.61 Å, none of the Fe7–Fe8 pairs at 3.91 Å, all of the Fe1–Fe3 pairs at 3.92 Å and none of the Fe2–Fe6 pairs at 3.95 Å", "energy_meV_per_magnetic_atom": 25}]}, "ground_state": {"method": "r²SCAN", "program": "dft", "energy_above_hull_meV_per_atom": 108}, "notes_on_the_results": {"notes": ["By their coarse meshes of k-points, the list's energies can be several meV off.", "The magnetic order is undecided, since the lowest states are too close to rank with confidence. One of them has a net moment of 22.1 μB per formula unit, and the values are for another. Spins are parallel out to 2.60 Å, and opposed in all of the Fe1–Fe7 pairs at 2.62 Å and in none of the Fe4–Fe5 pairs at 2.63 Å. The pairs that N bridges at over 140° are Fe–N–Fe at 3.80 to 3.98 Å (169 to 179°), all parallel; Fe–N–Fe at 3.89 Å (167 to 179°), 2/9 opposed; and Fe–N–Fe at 3.93 Å (171 to 176°) and 4.06 Å (176°), all opposed.", "This is the lowest state found from 52 collinear starts. The list's distances and energies, per Fe, are from rougher runs with fewer k-points, on the structure relaxed from parallel spins. With the two compared states relaxed and with the full k-points, this state lies 2.8 meV per Fe below parallel spins. The list leaves out further states, from +36 up.", "This order ends lower than in the list, after a relaxation that strains the crystal by up to 1.1% and shifts atoms by up to 0.12 Å."]}}